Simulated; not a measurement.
{"formula": "SrMnS2", "space_group": "Cmcm", "property": "band gap", "method": {"name": "HSE06, without phonons or spin–orbit coupling", "program": "dft", "known_error": "In our tests on eight chalcogenides of divalent manganese, HSE06 missed the measured gap by 0.3 eV on average, and was about 1 eV too narrow in the one oxide."}, "notes": ["Whether the gap is direct is judged in the zone of the magnetic cell, which is twice as large as the crystal's primitive cell and folds its bands.", "Excitations within a partly filled d shell can absorb light far below this gap.", "The remaining notes are on the crystal's structure and ground state.", "r²SCAN can choose the wrong magnetic order, or give one to a crystal that really has none."], "structure": {"cell": {"a": 3.976, "b": 13.455, "c": 6.965}, "sites": [["Sr", "4c", 0, 0.3839, 0.25], ["Mn", "4c", 0, 0.1199, 0.25], ["S", "4a", 0, 0, 0], ["S", "4c", 0, 0.7155, 0.25]], "relaxed_in": "r²SCAN", "starting_structure": "a calculated one from the Alexandria database"}, "values": {"band_gap_eV": 3.18, "gap_type": "direct", "least_direct_gap_eV": 3.18}, "ground_state": {"method": "r²SCAN", "program": "dft", "energy_above_hull_meV_per_atom": 32, "band_gap_eV": 2.27, "magnetic_order": "antiferromagnetic"}, "run_times": {"this_property": ["HSE06 single point with band energies (16 atoms, 3×3×3 k-mesh, bands at 7 k-points, spin-polarised): 27 s on 16 vCPUs (AMD EPYC)."]}}